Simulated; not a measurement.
{"formula": "Sn3Sb2Se", "space_group": "P2_1/c", "property": "relaxed structure and formation energy", "method": {"name": "r²SCAN+rVV10", "program": "dft"}, "notes": ["A learned potential took the relaxation's first steps, and DFT finished it. No distortion of lower symmetry was looked for, except any that an order of spins or orbitals brings, so the crystal may be unstable against one.", "The values with spin–orbit coupling rest on a further run, with no atom moved. All the others leave it out.", "The hull is built from a list of measured and predicted phases of these elements, in the same method. Most of those were relaxed by a learned potential and then loosely by DFT, which in a few left the potential's cell as it was.", "The states at the Fermi level are averaged over about 0.1 eV.", "A label such as Sn1 counts that element's sites, in the structure's order.", "The formation energy is relative to grey Sn, rhombohedral Sb and trigonal Se.", "Our list of phases has no other structure of this formula, so none was compared."], "structure": {"cell": {"a": 6.061, "b": 12.852, "c": 8.619, "beta": 90.16}, "sites": [["Sn", "4e", 0.2287, 0.0823, 0.1197], ["Sn", "4e", 0.247, 0.7434, 0.6159], ["Sn", "4e", 0.2526, 0.0853, 0.621], ["Sb", "4e", 0.2489, 0.5828, 0.8762], ["Sb", "4e", 0.2554, 0.2505, 0.8755], ["Se", "4e", 0.2355, 0.5861, 0.3812]], "relaxed_in": "r²SCAN+rVV10", "before_relaxation": {"source": "a calculated one from the Alexandria database", "space_group": "P2_1/c", "cell": {"a": 6.155, "b": 13.045, "c": 8.738, "beta": 90.37}, "sites": [["Sn", "4e", 0.2233, 0.081, 0.1185], ["Sn", "4e", 0.2462, 0.7407, 0.6134], ["Sn", "4e", 0.2532, 0.0863, 0.6208], ["Sb", "4e", 0.2488, 0.5837, 0.8774], ["Sb", "4e", 0.2567, 0.2498, 0.8777], ["Se", "4e", 0.2357, 0.5839, 0.3847]]}}, "values": {"formation_energy_eV_per_atom": -0.134, "energy_above_hull_meV_per_atom": 35, "cohesive_energy_eV_per_atom": 3.25, "band_gap_eV": 0.0, "states_at_fermi_level_per_eV_per_atom": 0.44, "unenhanced_sommerfeld_coefficient_mJ_per_K2_per_mol_of_atoms": 1.03, "density_g_per_cm3": 6.71, "volume_Å3_per_atom": 27.97, "magnetic_order": "none", "formation_energy_with_spin_orbit_eV_per_atom": -0.13, "band_gap_with_spin_orbit_eV": 0.0, "states_at_fermi_level_with_spin_orbit_per_eV_per_atom": 0.44, "dimensions_of_bonding": 3, "is_polar": false, "nearest_neighbours_Å": {"Sn–Se": 2.81, "Sn–Sb": 2.99}, "neighbours": {"Sn1": "3 Se (1 at 2.81, 1 at 2.98 and 1 at 3.25 Å) and 3 Sb (1 at 3.02, 1 at 3.07 and 1 at 3.08 Å)", "Sn2": "2 Se at 2.86 and 3.17 Å and 4 Sb (1 at 3.02, 1 at 3.04 and 2 at 3.05 Å)", "Sn3": "5 Sb at 2.99 to 3.05 Å and 1 Se at 3.14 Å", "Sb1": "6 Sn at 3.02 to 3.07 Å [octahedron, angles 86 to 93°]", "Sb2": "6 Sn at 2.99 to 3.08 Å [octahedron, angles 85 to 95°]", "Se": "6 Sn at 2.81 to 3.25 Å [SeSn₆ octahedron, uneven bonds]"}, "lowest_mixture_of_other_formulas": [{"formula": "SnSb", "space_group": "C2/m", "share_of_atoms": 0.667, "formation_energy_eV_per_atom": -0.014, "structure_is_by_analogy": true}, {"formula": "SnSe", "space_group": "Pnma", "share_of_atoms": 0.333, "formation_energy_eV_per_atom": -0.478, "structure_is_from": "the Materials Project"}], "energy_above_that_mixture_meV_per_atom": 35}, "notes_on_the_results": {"notes": ["Through its 3 Se, Sn1 shares edges with 2 Sn, and corners with 11 Sn (Sn–Se–Sn 87 to 178°). Through its 2 Se, Sn2 shares corners with 10 Sn (Sn–Se–Sn 88 to 177°). Through its 1 Se, Sn3 shares corners with 5 Sn (Sn–Se–Sn 87 to 177°). That count leaves out Sb.", "No lower state came from starting with parallel or opposed spins."], "on_the_method": {"known_error": "On compounds with a large volume per atom in our tests, it missed measured formation enthalpies by 0.06 eV per atom and volumes by 1.7% on average. Its competing phases and elements may have used any of our builds. Put on one zero, their energies agreed within 0.13 meV per atom in nine of ten, but about one magnetic run in fifty ended in another state."}}, "run_times": {"relaxation_and_ground_state": ["The learned potential PET-MAD, first guess at the structure, which DFT may not use (24 atoms): 8 s on 4 vCPUs (AMD EPYC).", "r²SCAN+rVV10 single point, 11 runs: from 17 s (24 atoms, 48 k-points, light settings) to 54 s (24 atoms, 48 k-points, spin-polarised, light settings) on 16 vCPUs (Intel Xeon), summing to 7.2 min.", "r²SCAN+rVV10 relaxation, 2 runs (24 atoms, 7 steps): 63 s (60 k-points) and 1.9 min (144 k-points) on 16 vCPUs (Intel Xeon).", "r²SCAN+rVV10 single point with band energies (24 atoms, 84 k-points, bands at 125 k-points): 39 s on 16 vCPUs (AMD EPYC).", "r²SCAN+rVV10 single point with density of states (24 atoms, 45 k-points, 360-point k-mesh for the density of states): 56 s on 16 vCPUs (Intel Xeon).", "r²SCAN+rVV10+SOC single point with density of states (24 atoms, 45 k-points, 360-point k-mesh for the density of states): 2.2 min on 16 vCPUs (Intel Xeon).", "Together these used 3.7 vCPU-hours."]}}